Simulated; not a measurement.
{"formula": "FeAlSi2", "space_group": "Cmcm", "property": "band gap", "method": {"name": "HSE06, without phonons or spin–orbit coupling", "program": "dft", "known_error": "In our tests HSE06 closed several narrow gaps, of up to 0.3 eV, and an optical one of 0.75 eV. A zero can also be false where the real crystal has a lower symmetry."}, "notes": ["The remaining notes are on the crystal's structure and ground state.", "r²SCAN puts the magnetic metals Cr, Fe and Co too low in energy beside many of their compounds, so one that has been made can seem unstable, most of all where that element is among its competing phases."], "values": {"band_gap_eV": 0.0}, "structure": {"cell": {"a": 3.487, "b": 8.326, "c": 7.06}, "sites": [["Fe", "4c", 0, 0.2199, 0.25], ["Al", "4c", 0, 0.937, 0.25], ["Si", "8f", 0, 0.3534, 0.5445]], "relaxed_in": "r²SCAN", "starting_structure": "a calculated one from the Alexandria database"}, "ground_state": {"method": "r²SCAN", "program": "dft", "energy_above_hull_meV_per_atom": 66, "band_gap_eV": 0.0, "magnetic_order": "none"}, "run_times": {"this_property": ["HSE06 single point with band energies (8 atoms, 144 k-points, bands at 9 k-points): 65 s on 16 vCPUs (AMD EPYC)."]}}